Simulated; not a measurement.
{"formula": "Cs2NpO4", "space_group": "I4/mmm", "property": "band gap", "method": {"name": "HSE06, without phonons or spin–orbit coupling", "program": "dft", "known_error": "We have no test on such magnets, and in our tests on four magnetic dioxides of actinides HSE06 missed the measured gap by 0.3 eV on average."}, "notes": ["Whether the gap is direct is judged in the zone of the magnetic cell, which is twice as large as the crystal's primitive cell and folds its bands.", "Spin–orbit coupling, which is left out, splits a partly filled f shell, and may change this gap markedly.", "The remaining notes are on the crystal's structure and ground state.", "A partly filled 5f shell has several states in r²SCAN, and a calculation can end in one that is up to 0.1 eV per atom above the lowest, with another gap and another ranking of the magnetic orders.", "The ground state's moments on neptunium are the spins alone, without the orbital moments that spin–orbit coupling brings. The real moments on neptunium, and their order, may be quite different, or they may vanish.", "r²SCAN puts the filled 5f levels of neptunium too high and the empty ones too low, so the real gap may be much wider than r²SCAN's, as it was by 1.5 to 2 eV in our tests of three dioxides.", "r²SCAN can choose the wrong magnetic order, or give one to a crystal that really has none."], "values": {"band_gap_eV": 3.33, "gap_type": "direct", "least_direct_gap_eV": 3.33, "band_gap_with_spin_orbit_eV": null}, "structure": {"cell": {"a": 4.376, "c": 14.939}, "sites": [["Cs", "4e", 0, 0, 0.3454], ["Np", "2a", 0, 0, 0], ["O", "4c", 0, 0.5, 0], ["O", "4e", 0, 0, 0.127]], "relaxed_in": "r²SCAN", "starting_structure": "a calculated one from the Materials Project"}, "ground_state": {"method": "r²SCAN", "program": "dft", "energy_above_hull_meV_per_atom": 0, "band_gap_eV": 1.66, "band_gap_with_spin_orbit_eV": 1.13, "magnetic_order": "antiferromagnetic"}, "notes_on_the_results": {"notes": ["HSE06 with spin–orbit coupling isn't set up here for magnets. The change that the coupling makes in r²SCAN would leave a gap of 2.80 eV, but what it does to this partly filled shell there needn't hold in HSE06."]}, "run_times": {"this_property": ["HSE06 single point with band energies, 2 runs (14 atoms, 36 k-points, bands at 5 k-points, spin-polarised): 2.9 to 4.9 min each on 16 vCPUs.", "PBEsol+U single point, 2 runs (14 atoms, 15 k-points, spin-polarised): 5 to 11 s each on 4 vCPUs (Intel Xeon 6975P-C).", "PBEsol+U search for the lowest filling of the orbitals (14 atoms, 15 k-points, spin-polarised, light settings): 13 s on 4 vCPUs (Intel Xeon 6975P-C).", "Together these used 2.1 vCPU-hours."]}}